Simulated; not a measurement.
{"formula": "PdSb4", "space_group": "P2_1/c", "property": "electric field gradients and quadrupole couplings", "method": {"name": "r²SCAN+rVV10", "program": "our DFT code", "known_error": "In our tests on 74 crystals, 83 quadrupole couplings of various elements lay typically 10% from the measured ones, and within 25% four times in five, though small ones can be far off."}, "notes": ["The gradients are for atoms at rest. Vzz is the tensor's principal value of largest size. A coupling is the size of eQVzz/h, for the isotope's tabulated quadrupole moment Q (Stone, IAEA, INDC(NDS)-0833, 2021). A site's number counts its element's sites in the structure's order.", "Spin–orbit coupling is left out, which can move the gradients at and beside Sb. In our tests it moved some heavy elements' by next to nothing, and Bi's in Bi₂Se₃ by over half.", "The gradient at Pd is what is left of large parts that cancel. In our repeats of gradients over 0.3 × 10²¹ V/m² that passed our other checks, our DFT code's and VASP's sizes differed by over a quarter at 3 of 36 sites of Pd and 12 of 55 of Pt."], "caution": "Some of these results are doubtful; see the notes after them.", "values": {"sites": {"Pd": {"Vzz_1e21_V_per_m2": -2.29, "asymmetry": 0.33, "isotope": "105Pd", "quadrupole_coupling_size_MHz": 36.5, "highest_NQR_line_MHz": 10.7}, "Sb1": {"Vzz_1e21_V_per_m2": -13.3, "asymmetry": 0.57, "Vzz_axis": "at 16° to its shortest bond (to Pd)", "isotope": "121Sb", "quadrupole_coupling_size_MHz": 174, "highest_NQR_line_MHz": 49.5}, "Sb2": {"Vzz_1e21_V_per_m2": -8.37, "asymmetry": 0.6, "Vzz_axis": "at 78° to its shortest bond (to Pd)", "isotope": "121Sb", "quadrupole_coupling_size_MHz": 110, "highest_NQR_line_MHz": 31.1}}}, "structure": {"cell": {"a": 5.877, "b": 5.817, "c": 7.847, "beta": 101.22}, "sites": [["Pd", "2a", 0, 0, 0], ["Sb", "4e", 0.1961, 0.1871, 0.7465], ["Sb", "4e", 0.3565, 0.6826, 0.0601]], "relaxed_in": "r²SCAN+rVV10", "starting_structure": "a calculated one from the Alexandria database"}, "ground_state": {"method": "r²SCAN+rVV10", "program": "our DFT code", "energy_above_hull_meV_per_atom": 79, "magnetic_order": "none"}, "notes_on_the_results": {"notes": ["By Löwdin's projections, Sb1's p orbital along the axis of Vzz holds 1.20 electrons, and the two across it 1.01 each on average; Sb2's p orbital along the axis of Vzz holds 1.13 electrons, and the two across it 1.03 each on average. These counts move charge from anions to cations, so they compare only between sites with like neighbours, and to about 0.03 electron. In our tests an imbalance of under 0.2 electron followed the gradient poorly.", "At Pd, a coarser mesh of k-points may change the gradient by up to a quarter, or by 0.04 × 10²¹ V/m² where it is small."]}, "run_times": {"this_property": ["Our DFT code, r²SCAN+rVV10 single point with electric field gradients, 2 runs (10 atoms): 25 s (720 k-points) and 48 s (1,540 k-points) on 16 vCPUs (AMD EPYC).", "Our DFT code, r²SCAN+rVV10 single point (10 atoms, 350 k-points): 22 s on 16 vCPUs (AMD EPYC).", "Together these used 25 vCPU-minutes."]}}